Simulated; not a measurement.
{"material": "amorphous SiO₂/largely crystalline HfO₂ with an oxide layer of 50% Rb and 50% Ta", "family": "dipole layers between amorphous silica and largely crystalline hafnia", "design": {"dopant": "Rb", "codopant": "Ta", "share": 50}, "added_cations_1e14_per_cm2": {"Rb": 3.63, "Ta": 3.63}, "method": "Learned potentials made this structure. NEP89 quenched the two films, and PET-MAD relaxed them, and then, with every mass set to 25 u, melted the middle of the stack at 5000 K, held it at 3200 K for 4.5 ps, cooled it to 1400 K in 9 ps and then to 100 K, and relaxed it. r²SCAN at 500 eV (PAW, Γ point, dipole correction) then relaxed it for up to 12 steps, towards 0.12 eV/Å. Atoms tagged 0 stayed where the potentials put them, and those tagged 2 moved as one body. The undoped stacks' and crystalline oxides' values were calculated beforehand in the DFT code, with the same PAW files. A threshold shift is the vacuum step of a blank, which is the same stack with a layer of HfO₂, less this stack's.", "check_against_measurements": "This method missed its check: for six elements, differences between mean shifts were 0.32 V off, where 0.25 was allowed and predicting no change gives 0.44. That supports a large change's direction, and not its size. The other quantities are unchecked. No measured shift was compared for Rb.", "limits": "There is no silicon channel, gate metal or fixed charge, and the layer was put at the interface by hand. The potentials have no explicit long-range electrostatics. PET-MAD's energies favour large dipoles more than r²SCAN's do, so it probably exaggerates differences between layers. The slab's free faces can set its gap. The melt's height is fixed by an assumed volume for each oxide, which the added thickness mostly repeats.", "note": "This is one small glass. Its step scatters from glass to glass by 0.6 to 1.2 V, depending on the layer, so only the mean of many is a prediction. A state's shares are as the DFT code divides it among the atoms, and another division would give other shares.", "zero_of_the_shifts": "The blank only adds HfO₂ to HfO₂, which should shift nothing, yet its vacuum step lies 0.26 ± 0.05 V from that of the stack with no layer, for an unknown cause. So the zero of these shifts is unsure by about that much, and those from the blank were mostly more negative than the measured ones.", "threshold_shift_of_all_cells_V": {"mean": -1.18, "standard_error": 0.084, "cells": 128, "mean_from_the_stack_with_no_layer": -0.916}, "r2SCAN": {"vacuum_step_hafnia_less_silica_eV": -2.013, "slab_gap_eV": 2.808, "highest_filled_state_shares": {"O": 0.93, "Si": 0.05, "Hf": 0.0, "Rb": 0.02, "Ta": 0.0}, "lowest_empty_state_shares": {"O": 0.35, "Si": 0.01, "Hf": 0.12, "Rb": 0.01, "Ta": 0.51}, "threshold_shift_V": 0.333, "largest_force_left_eV_per_angstrom": 0.093, "dopants": {"Rb": {"effective_coordination_number": 5.47, "oxygen_bond_angstrom": 2.898, "share_of_its_oxygens_on_Si": 0.71, "share_of_its_oxygens_on_Hf": 0.29}, "Ta": {"effective_coordination_number": 4.98, "oxygen_bond_angstrom": 1.938, "share_of_its_oxygens_on_Si": 0.33, "share_of_its_oxygens_on_Hf": 0.62}}, "Si_O_Si_bridges": 44, "oxygens_on_one_Si": 9, "O_O_bonds": 0}, "structure_from_the_learned_potentials": {"cell_angstrom": [10.5, 10.5, 30.0], "elements": "O O Si O O Si O Si Si O O O Si O O O O O O O O O O Si O O O O O Si Si O Si Si O O O O Si O O O O Si Si O Si Si Si O O Si Si O Si O O O Si O O O Si O Si O O Si O O O Si O O Hf O O O Hf O Hf O O O O O O Hf O O Hf O O O O O Hf O Hf O Hf O Hf O Hf Hf O Hf Hf Hf O Hf O O Hf O O Hf O Hf O Hf O O O O O O O O Hf Hf O Hf O O O O Hf O Hf O O O O O O O O Rb Rb Ta O Ta Ta O O Rb O O Ta O O Rb", "tags": "10111001000001111011110001100110010111100010001010000010110100100001101012122121121112211211112112221122221222212121212211221221111211122221121211111111111111111111", "positions_angstrom": [[5.928, 7.94, 14.316], [4.267, 9.809, 8.993], [2.002, 1.973, 11.601], [0.43, 4.725, 11.773], [0.38, 2.122, 11.276], [1.011, 0.326, 6.946], [6.202, 9.382, 7.073], [7.308, 0.219, 12.154], [4.406, 6.244, 7.415], [1.91, 1.123, 5.844], [3.037, 5.492, 7.805], [6.726, 3.792, 5.385], [10.164, 8.204, 6.833], [1.104, 6.404, 10.102], [10.333, 3.004, 13.692], [2.576, 0.811, 10.594], [6.875, 1.516, 11.278], [7.624, 4.59, 7.803], [2.444, 8.692, 10.474], [5.981, 9.922, 12.592], [1.91, 1.382, 13.173], [2.668, 3.429, 11.662], [8.337, 10.475, 8.063], [10.288, 6.881, 9.375], [7.386, 8.302, 9.112], [1.807, 4.035, 9.497], [8.177, 9.707, 11.185], [5.408, 3.419, 7.667], [9.9, 5.67, 8.369], [2.783, 7.584, 11.737], [5.742, 8.314, 12.734], [10.489, 1.35, 7.651], [3.357, 1.663, 6.371], [1.777, 4.991, 10.842], [8.288, 2.269, 6.732], [1.505, 2.485, 15.651], [3.016, 5.955, 11.375], [0.728, 5.592, 18.962], [7.879, 8.184, 10.646], [9.252, 4.658, 5.881], [2.946, 2.609, 7.652], [0.332, 9.541, 6.22], [4.346, 7.913, 12.124], [2.288, 4.052, 7.981], [7.985, 3.82, 6.413], [8.599, 2.178, 9.367], [7.705, 2.712, 10.591], [4.647, 9.438, 7.452], [2.754, 10.016, 9.588], [0.233, 6.815, 6.198], [1.908, 10.267, 8.17], [6.268, 4.406, 8.656], [8.918, 1.454, 7.97], [4.84, 5.424, 6.049], [0.826, 1.851, 14.308], [10.433, 8.205, 8.447], [1.805, 7.8, 12.934], [6.564, 3.796, 10.112], [7.622, 9.087, 7.727], [9.204, 7.268, 10.555], [4.16, 0.255, 6.599], [5.475, 5.844, 8.623], [10.184, 3.356, 12.103], [4.175, 7.852, 7.205], [10.364, 5.351, 6.837], [8.543, 8.26, 6.674], [1.026, 4.237, 6.98], [0.432, 5.621, 17.326], [3.977, 9.82, 15.0], [4.233, 2.712, 5.455], [8.168, 0.676, 13.418], [5.255, 3.833, 6.07], [8.204, 4.154, 20.796], [6.753, 0.695, 24.554], [6.996, 2.449, 20.478], [6.756, 4.194, 24.564], [1.502, 0.693, 24.555], [8.203, 0.734, 20.559], [2.798, 9.435, 24.186], [8.519, 9.326, 18.904], [7.156, 5.979, 20.55], [9.523, 2.442, 22.795], [5.674, 0.733, 20.91], [3.293, 9.399, 18.881], [7.29, 9.924, 15.705], [9.195, 7.694, 24.607], [6.801, 5.941, 22.603], [4.48, 4.366, 19.222], [5.674, 4.159, 20.915], [6.798, 9.444, 22.597], [1.952, 5.986, 20.531], [0.462, 0.692, 20.933], [2.992, 7.746, 20.719], [5.706, 7.651, 20.95], [6.802, 2.451, 22.601], [5.152, 0.517, 17.117], [5.632, 2.393, 16.694], [1.55, 5.939, 22.603], [2.8, 2.438, 24.189], [6.754, 7.696, 24.556], [7.195, 9.403, 20.537], [9.825, 4.433, 17.318], [8.049, 9.441, 24.181], [4.27, 9.437, 22.795], [0.136, 0.692, 23.081], [8.05, 2.44, 24.185], [9.25, 0.79, 17.11], [8.05, 5.941, 24.188], [2.799, 5.936, 24.19], [0.135, 7.691, 23.082], [3.943, 7.688, 24.613], [4.594, 0.458, 19.135], [3.948, 4.187, 24.615], [0.293, 2.465, 19.053], [5.384, 7.689, 23.085], [0.469, 7.638, 20.821], [4.272, 5.939, 22.802], [9.636, 0.648, 19.071], [1.502, 7.688, 24.558], [0.139, 4.192, 23.085], [2.863, 2.877, 18.31], [1.869, 9.511, 20.422], [9.194, 0.689, 24.606], [9.521, 9.443, 22.79], [3.318, 6.016, 18.953], [3.942, 0.683, 24.608], [1.552, 2.448, 22.602], [0.506, 9.515, 18.948], [0.323, 4.17, 20.938], [5.83, 9.383, 19.113], [4.509, 7.696, 19.188], [5.389, 4.191, 23.089], [1.788, 5.178, 16.506], [1.714, 2.47, 20.477], [2.966, 0.88, 20.363], [4.275, 2.441, 22.802], [1.548, 9.439, 22.599], [9.198, 4.19, 24.609], [5.384, 0.689, 23.083], [8.277, 7.692, 20.77], [9.732, 7.763, 19.176], [1.505, 4.191, 24.563], [5.86, 5.949, 19.01], [9.522, 5.941, 22.799], [10.372, 0.625, 14.762], [4.708, 4.242, 17.152], [10.332, 7.115, 17.189], [8.311, 2.657, 18.872], [2.944, 4.131, 20.636], [7.289, 6.07, 16.504], [5.024, 4.508, 12.511], [2.799, 3.511, 16.56], [7.327, 2.329, 15.672], [8.468, 0.816, 15.408], [5.394, 9.19, 15.797], [4.098, 2.644, 15.45], [6.868, 7.568, 11.766], [1.617, 8.642, 15.537], [8.67, 5.897, 19.102], [4.897, 7.943, 17.092], [9.558, 4.078, 19.311], [5.561, 2.442, 18.877], [8.614, 3.448, 11.696], [0.202, 9.67, 12.182]]}, "structure_after_r2SCAN": {"cell_angstrom": [10.5, 10.5, 30.0], "elements": "O O Si O O Si O Si Si O O O Si O O O O O O O O O O Si O O O O O Si Si O Si Si O O O O Si O O O O Si Si O Si Si Si O O Si Si O Si O O O Si O O O Si O Si O O Si O O O Si O O Hf O O O Hf O Hf O O O O O O Hf O O Hf O O O O O Hf O Hf O Hf O Hf O Hf Hf O Hf Hf Hf O Hf O O Hf O O Hf O Hf O Hf O O O O O O O O Hf Hf O Hf O O O O Hf O Hf O O O O O O O O Rb Rb Ta O Ta Ta O O Rb O O Ta O O Rb", "tags": "10111001000001111011110001100110010111100010001010000010110100100001101012122121121112211211112112221122221222212121212211221221111211122221121211111111111111111111", "positions_angstrom": [[6.114, 7.81, 14.192], [4.267, 9.809, 8.993], [2.097, 2.016, 11.516], [0.478, 4.733, 11.798], [0.464, 2.145, 11.23], [1.011, 0.326, 6.946], [6.202, 9.382, 7.073], [7.366, 0.203, 12.108], [4.406, 6.244, 7.415], [1.91, 1.123, 5.844], [3.037, 5.492, 7.805], [6.726, 3.792, 5.385], [10.164, 8.204, 6.833], [1.11, 6.416, 10.099], [10.464, 2.931, 13.67], [2.65, 0.869, 10.503], [6.898, 1.515, 11.274], [7.624, 4.59, 7.803], [2.452, 8.726, 10.46], [6.056, 9.902, 12.595], [2.081, 1.372, 13.053], [2.735, 3.482, 11.618], [8.337, 10.475, 8.063], [10.288, 6.881, 9.375], [7.386, 8.302, 9.112], [1.793, 4.048, 9.491], [8.199, 9.677, 11.141], [5.408, 3.419, 7.667], [9.9, 5.67, 8.369], [2.782, 7.61, 11.709], [5.777, 8.294, 12.672], [10.489, 1.35, 7.651], [3.357, 1.663, 6.371], [1.807, 5.014, 10.833], [8.288, 2.269, 6.732], [1.74, 2.32, 15.546], [3.05, 5.994, 11.334], [1.161, 5.356, 18.718], [7.89, 8.16, 10.618], [9.252, 4.658, 5.881], [2.946, 2.609, 7.652], [0.332, 9.541, 6.22], [4.327, 7.968, 12.154], [2.288, 4.052, 7.981], [7.985, 3.82, 6.413], [8.599, 2.178, 9.367], [7.727, 2.722, 10.596], [4.647, 9.438, 7.452], [2.769, 10.036, 9.563], [0.233, 6.815, 6.198], [1.908, 10.267, 8.17], [6.268, 4.406, 8.656], [8.918, 1.454, 7.97], [4.84, 5.424, 6.049], [1.003, 1.769, 14.2], [10.433, 8.205, 8.447], [1.761, 7.804, 12.87], [6.591, 3.816, 10.124], [7.622, 9.087, 7.727], [9.208, 7.241, 10.556], [4.16, 0.255, 6.599], [5.475, 5.844, 8.623], [10.254, 3.341, 12.092], [4.175, 7.852, 7.205], [10.364, 5.351, 6.837], [8.543, 8.26, 6.674], [1.026, 4.237, 6.98], [0.822, 5.425, 17.092], [4.175, 9.608, 14.921], [4.233, 2.712, 5.455], [8.32, 0.653, 13.302], [5.255, 3.833, 6.07], [8.659, 3.949, 20.585], [7.218, 0.485, 24.326], [7.439, 2.251, 20.247], [7.221, 3.984, 24.336], [1.967, 0.483, 24.326], [8.638, 0.531, 20.344], [3.263, 9.225, 23.957], [8.937, 9.12, 18.687], [7.597, 5.772, 20.319], [9.988, 2.232, 22.567], [6.119, 0.534, 20.689], [3.714, 9.202, 18.694], [7.558, 9.764, 15.531], [9.66, 7.484, 24.378], [7.266, 5.731, 22.374], [4.913, 4.176, 18.998], [6.126, 3.96, 20.685], [7.263, 9.234, 22.369], [2.382, 5.774, 20.3], [0.902, 0.482, 20.707], [3.423, 7.534, 20.512], [6.158, 7.453, 20.722], [7.267, 2.241, 22.372], [5.444, 0.341, 16.914], [5.918, 2.22, 16.48], [2.015, 5.729, 22.374], [3.265, 2.228, 23.96], [7.219, 7.486, 24.327], [7.618, 9.201, 20.301], [10.223, 4.229, 17.094], [8.514, 9.231, 23.952], [4.735, 9.227, 22.567], [0.601, 0.482, 22.852], [8.516, 2.23, 23.956], [9.582, 0.586, 16.93], [8.515, 5.731, 23.959], [3.264, 5.726, 23.962], [0.6, 7.481, 22.853], [4.408, 7.478, 24.384], [5.002, 0.268, 18.947], [4.413, 3.977, 24.386], [0.724, 2.252, 18.824], [5.849, 7.479, 22.856], [0.909, 7.418, 20.588], [4.738, 5.729, 22.573], [10.055, 0.443, 18.859], [1.967, 7.478, 24.329], [0.604, 3.982, 22.857], [3.273, 2.638, 18.083], [2.293, 9.299, 20.199], [9.66, 0.479, 24.378], [9.986, 9.233, 22.561], [3.743, 5.813, 18.745], [4.408, 0.473, 24.38], [2.018, 2.238, 22.373], [0.928, 9.304, 18.723], [0.775, 3.97, 20.706], [6.252, 9.2, 18.873], [4.927, 7.494, 18.985], [5.854, 3.981, 22.86], [2.174, 5.016, 16.257], [2.153, 2.263, 20.243], [3.397, 0.675, 20.175], [4.74, 2.231, 22.573], [2.013, 9.23, 22.37], [9.663, 3.98, 24.38], [5.849, 0.479, 22.854], [8.714, 7.493, 20.552], [10.148, 7.564, 18.966], [1.97, 3.981, 24.335], [6.292, 5.742, 18.783], [9.988, 5.732, 22.57], [10.595, 0.481, 14.561], [5.062, 4.065, 16.925], [10.702, 6.912, 16.99], [8.746, 2.453, 18.664], [3.387, 3.918, 20.406], [7.72, 5.883, 16.19], [5.036, 4.581, 12.548], [3.122, 3.318, 16.352], [7.647, 2.217, 15.574], [8.728, 0.67, 15.26], [5.637, 9.042, 15.685], [4.389, 2.478, 15.204], [6.831, 7.528, 11.661], [1.738, 8.661, 15.398], [9.099, 5.693, 18.894], [5.238, 7.717, 16.922], [9.997, 3.871, 19.09], [5.984, 2.249, 18.646], [8.674, 3.42, 11.704], [0.254, 9.711, 11.975]]}, "run_times": ["melt and quench of 2 cells with the learned potential PET-MAD, 64 runs (164 atoms): 2,657 to 6,683 s each on 4 vCPUs (AMD EPYC, Intel Xeon).", "r²SCAN relaxation, 128 runs (164 atoms): 102 to 1,099 s each on 16 vCPUs (AMD EPYC, Intel Xeon).", "HSE06 single point, 4 runs (164 atoms): 450 to 1,037 s each on 16 vCPUs (AMD EPYC, Intel Xeon)."]}